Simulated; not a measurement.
{"formula": "SrCoZr2N4", "space_group": "Cmcm", "property": "band gap and magnetic moments under pressure", "method": {"name": "r²SCAN, from cells of slightly less and more volume with the shape and atoms relaxed, at 0 K", "program": "dft", "known_error": "In our tests of r²SCAN on nine mostly stiff crystals without moments, the gap's dE/d ln V was on average 1.0 eV from the measured one and its dE/dP 7 meV per GPa, though a soft crystal's error per GPa can be many times that, and those tests say nothing of a magnet's slopes."}, "notes": ["The remaining notes are on the crystal's structure and ground state.", "r²SCAN can choose the wrong magnetic order, or give one to a crystal that really has none."], "caution": "The crystal's structure or ground state is in some doubt; see the notes after the results.", "structure": {"cell": {"a": 3.299, "b": 11.179, "c": 11.262}, "sites": [["Sr", "4c", 0, 0.1014, 0.25], ["Co", "4c", 0, 0.8356, 0.25], ["Zr", "8f", 0, 0.3657, 0.0507], ["N", "4a", 0, 0, 0], ["N", "4c", 0, 0.4257, 0.25], ["N", "8f", 0, 0.2594, 0.607]], "relaxed_in": "r²SCAN", "starting_structure": "a calculated one from the Alexandria database"}, "values": {"gap_slope_with_pressure_meV_per_GPa": -9.5, "gap_slope_with_log_volume_eV": 1.62, "least_direct_gap_slope_with_log_volume_eV": 1.42, "log_moment_slope_with_log_volume": 0.63, "hydrostatic_bulk_modulus_GPa": 170}, "ground_state": {"method": "r²SCAN", "program": "dft", "energy_above_hull_meV_per_atom": 0, "band_gap_eV": 0.45, "magnetic_order": "antiferromagnetic"}, "notes_on_the_results": {"notes": ["With 2% less and more volume (steps of 0.02 in ln V), and the shape and atoms relaxed, in the same magnetic order, the pressure changes by +3.57 and −3.24 GPa, which is a bulk modulus of 170 GPa. Each 1% of volume changes a by 0.34%, b by 0.30% and c by 0.37%.", "The r²SCAN gap changes by −30 meV when squeezed and by +35 meV when stretched, so dE/d ln V is 1.62 eV and dE/dP is −9.5 meV per GPa.", "The least direct gap changes by −27 meV when squeezed and by +30 meV when stretched, so its dE/d ln V is 1.42 eV and its dE/dP is −8.4 meV per GPa.", "The integral of the spin density's size, which is 0.31 μB per atom, changes by −1.29% when squeezed and by +1.25% when stretched, so d ln m/d ln V is 0.63.", "The remaining notes are on the crystal's structure and ground state.", "In its magnetic order, a distortion strains the crystal by up to 0.3% and shifts atoms by up to 0.03 Å, which is averaged out in the structure that is given.", "Without a U, the gap in r²SCAN of a compound with moments on an open d shell can be several times too narrow."]}, "run_times": {"this_property": ["r²SCAN relaxation in a fixed cell, 7 runs (32 atoms, 100 k-points, spin-polarised): from 62 s to 1.8 min (both of those: 5 steps) on 16 vCPUs, summing to 11 min.", "r²SCAN single point with band energies, 3 runs (32 atoms, 100 k-points, bands at 40 k-points, spin-polarised): 30 to 96 s each on 16 vCPUs, summing to 2.8 min.", "Together these used 3.6 vCPU-hours."]}}